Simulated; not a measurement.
{"formula": "YInTe2", "space_group": "R3m", "property": "refractive index and optical absorption", "method": {"name": "r²SCAN+rVV10 by independent particles, moved to HSE06's gap, without excitons, local fields, phonons or spin–orbit coupling", "program": "dft", "known_error": "In our tests on 54 crystals with direct gaps over 1.2 eV, it missed the refractive index measured below the gap by 3% on average, while Abbe numbers were about a quarter too high, and absorption near the edge was often only half the measured."}, "notes": ["If p, d or f levels of Te form a band edge, spin–orbit coupling mixes them, which can brighten a weak or forbidden transition, though not one that parity forbids.", "Coordinates of k are in the reciprocal axes of the conventional cell."], "caution": "Some of these results are doubtful; see the notes after them.", "structure": {"cell": {"a": 4.347, "c": 24.702}, "sites": [["Y", "3a", 0, 0, 0], ["In", "3a", 0, 0, 0.1684], ["Te", "3a", 0, 0, 0.4059], ["Te", "3a", 0, 0, 0.5943]], "relaxed_in": "r²SCAN+rVV10", "starting_structure": "a calculated one from the Alexandria database"}, "values": {"refractive_index_at_long_wavelengths": 3.17, "electronic_permittivity": 10.1, "refractive_index_at_589_nm": 4.33, "refractive_index_at_589_nm_by_polarisation": {"across c": 3.96, "along c": 4.99}, "birefringence_at_long_wavelengths": 0.278, "birefringence_at_589_nm": 1.028, "abbe_number": null, "onset_of_direct_absorption_at_1_per_μm_eV": 2.08, "onset_above_band_gap_eV": 1.76, "onset_of_direct_absorption_at_10_per_μm_eV": 2.16, "direct_absorption_at_589_nm_per_μm": 2.9, "efficiency_of_an_ideal_solar_cell_0.5_μm_thick_by_direct_absorption_percent": 0.9}, "ground_state": {"method": "r²SCAN+rVV10", "program": "dft", "energy_above_hull_meV_per_atom": 43, "magnetic_order": "none"}, "notes_on_the_results": {"notes": ["Every transition is moved up by 0.38 eV, which makes the least direct gap 1.69 eV, as in HSE06. The band gap in HSE06 is 0.32 eV, and without phonons nothing is absorbed between the two.", "The transition across r²SCAN+rVV10's least direct gap, at the zone-boundary point k = (0, 0, 1.5), is weak: its Kane energy 2|p|²/m is 0.33 eV, as a mean over polarisations (0.49 across c and 0.00 along c). That is summed over the 2 transitions within about 0.03 eV of the lowest. The first transition at that point whose mean Kane energy is 1 eV or more lies 1.09 eV higher.", "Direct absorption that is under 1 per μm, but can still matter in a thick piece, begins at the least direct gap of 1.69 eV.", "The polarisations' onsets lie close together: their spread, from where one reaches 1 per μm to where all do, is 0.01 eV.", "Up to 9 eV, the mean ε₂, smoothed by 0.1 eV, has peaks of 20 at 3.2 eV and 17 at 4.3 eV.", "Light of 589 nm lies above the direct gap, so the index there is the real part of a complex one, which we haven't tested and which can change fast with the wavelength. The mean index rises by 0.1267 from 656 to 486 nm, for an Abbe number of 26.4, which doesn't count, since the crystal absorbs at or near those wavelengths.", "Sunlight (AM1.5G) offers 68.7 mA/cm² above the band gap of 0.32 eV, of which a film 500 nm thick on a mirror, with no reflection at its front, absorbs 14.9 by direct transitions. With only the radiative loss of a perfect absorber with that gap, a film's efficiency would be 0.9%. With so indirect a gap a real film also absorbs with a phonon's help, as silicon does, and could be far more efficient.", "Spin–orbit coupling, which is left out, narrows the least direct gap by 0.11 eV, and may move the onsets by as much. A solar cell's efficiency could be far from this one.", "The onsets share the error of HSE06's gap. In our tests on 27 semiconductors to which it gave under 1 eV, HSE06 missed the measured gap by 0.2 eV on average.", "The remaining notes are on the crystal's structure and ground state.", "Another structure of this formula, one built by analogy with a form of TlYTe₂, in space group R-3m, lies 24 meV per atom below the crystal.", "In r²SCAN+rVV10, a gap as narrow as this crystal's is often half the real one, or less."]}, "run_times": {"this_property": ["HSE06 single point with band energies (4 atoms, 108 k-points, bands at 4 k-points): 23 s on 16 vCPUs (AMD EPYC).", "r²SCAN+rVV10 single point with independent-particle optics (4 atoms, 256 k-points, 57 bands, k·p interpolation between the k-points): 55 s on 4 vCPUs (Intel Xeon).", "r²SCAN+rVV10 single point with independent-particle optics (4 atoms, 256 k-points, 1 k-point for the optics, 13 empty bands): 41 s on 4 vCPUs (Intel Xeon).", "Together these used 13 vCPU-minutes."]}}